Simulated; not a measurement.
{"formula": "Na3Co(AsO4)(CO3)", "space_group": "P2_1", "property": "orbital make-up of the electronic states", "method": {"name": "r²SCAN+U (U = 2.3 eV on Co), with Löwdin's projections of the states", "program": "our DFT code", "known_error": "In our tests on eleven compounds of Cr to Ni, VASP's U, which acts on other orbitals than our DFT code's, gave the d states 1 to 9 points more of the valence edge, in one made the lowest empty state another band's, and moved the d states' centre up by up to 0.4 eV and the anion's p down by up to 0.6 in the five where those were compared, while another choice of orbitals often changes a share by 10 to 60% of itself."}, "notes": ["Our DFT code projects the states on free atoms' orbitals, made orthogonal by Löwdin's method, and our own script averages over energy, so counts and shares are approximate.", "A shell's centre is the mean energy of the middle 80% of its filled states, over all its element's atoms, and its marks are the means around their 10% and 90% points. Its count includes its share of the bonds, so a formally empty shell has one too.", "What a shell has below the lowest energy that is counted, as in the 2s bands of N, O and F, is left out, so its count can be short.", "Energies are from the valence-band top, and states are counted down to −12 eV, or −17 for As 4s. A shell may have gaps between its marks, so its centre is a mean and needn't be a level. Weight in a distant band can pull a mark far out, and the centre too.", "The U lowers the filled states of the shell that it acts on and raises the empty ones, so these figures depend on its size.", "The shares of the highest filled and the lowest empty state are means over any states that are degenerate with them. Those within 0.3 eV can differ, since a flatter band nearby can outweigh that state.", "The rest of the states lies in shells that aren't named, such as most elements' outer s, or in no orbital, as between the atoms. At the lowest empty state it is so large that the named shells are a poor description. Most metals' empty p shells aren't projected on, so their neighbours' counts and shares take in part of that weight.", "The remaining notes are on the crystal's structure and ground state.", "In our tests on oxides, the gap in r²SCAN with a U missed measured ones by 0.5 eV on average, and was about as often too wide as too narrow.", "r²SCAN+U can choose the wrong magnetic order, or give one to a crystal that really has none.", "With a U, an order of the d orbitals can distort a crystal far more than it really does."], "caution": "The crystal's structure or ground state is in some doubt; see the notes after the results.", "values": {"filled_shells": {"Co 3d": {"electrons_per_atom": 7.2, "centre_eV": -2.29, "lower_mark_eV": -4.9, "upper_mark_eV": -0.1}, "C 2p": {"electrons_per_atom": 1.4, "centre_eV": -6.3, "lower_mark_eV": -6.7, "upper_mark_eV": -5.5}, "As 4s": {"electrons_per_atom": 0.5, "centre_eV": -8.9, "lower_mark_eV": -9.1, "upper_mark_eV": -7.3}, "As 4p": {"electrons_per_atom": 1.2, "centre_eV": -5.19, "lower_mark_eV": -6.1, "upper_mark_eV": -3.0}, "O 2p": {"electrons_per_atom": 5.0, "centre_eV": -3.15, "lower_mark_eV": -6.9, "upper_mark_eV": -1.0}}, "shares_within_0.3_eV_of_the_valence_band_top_percent": {"Co 3d": 56, "O 2p": 42, "the rest": 1}, "shares_within_0.3_eV_of_the_conduction_band_bottom_percent": {"Co 3d": 89, "O 2p": 4, "As 4s": 2, "the rest": 5}, "shares_of_the_highest_filled_state_percent": {"Co 3d": 66, "O 2p": 33, "the rest": 1}, "shares_of_the_lowest_empty_state_percent": {"Co 3d": 17, "O 2p": 8, "As 4s": 7, "the rest": 67}}, "structure": {"cell": {"a": 5.132, "b": 6.751, "c": 9.067, "beta": 90.31}, "sites": [["Na", "2a", 0.2283, 0, 0.0799], ["Na", "2a", 0.2468, 0.7497, 0.7457], ["Na", "2a", 0.2479, 0.2492, 0.7461], ["Co", "2a", 0.2126, 0.5031, 0.3511], ["C", "2a", 0.2761, 0.4999, 0.0586], ["As", "2a", 0.3059, 0.9999, 0.4147], ["O", "2a", 0.0563, 0.503, 0.1278], ["O", "2a", 0.1686, 0.9986, 0.5824], ["O", "2a", 0.2221, 0.1967, 0.3092], ["O", "2a", 0.2265, 0.8031, 0.3073], ["O", "2a", 0.2779, 0.4996, 0.9168], ["O", "2a", 0.3655, 0.4987, 0.5597], ["O", "2a", 0.4898, 0.4968, 0.1329]], "relaxed_in": "r²SCAN+U (U = 2.3 eV on Co)", "starting_structure": "a calculated one from the Materials Project"}, "ground_state": {"method": "r²SCAN+U", "program": "our DFT code", "energy_above_hull_meV_per_atom": 0, "magnetic_order": "antiferromagnetic"}, "notes_on_the_results": {"notes": ["The remaining notes are on the crystal's structure and ground state.", "The crystal's structure is within 0.1 Å of space group P2_1/m.", "The crystal's relaxation began in space group P2_1/m with 26 atoms in the primitive cell, and didn't keep that symmetry.", "The electrons with a U may settle in several states, and this is the lowest that a search found in this cell."]}, "run_times": {"this_property": ["Our DFT code, r²SCAN+U single point with density of states (52 atoms, 45 k-points, 264-point k-mesh for the density of states, spin-polarised): 6.7 min on 16 vCPUs (AMD EPYC)."]}}